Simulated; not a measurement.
{"series": "Core levels after adsorption of the compounds MF4 on bare W(110)", "what_changes": "the central atom M", "about": "These values are gathered from the members' own records, and the series may have further members that aren't given here. A pair of members is compared in the methods that have both. The methods disagree on it if two put it in opposite orders, each by more than any stated margin, and it's otherwise too close to tell if one is within that margin. Signs are counted likewise. A percentage is null where the mean size is within the margin. Agreement between methods doesn't show that they're right.", "quantities": [{"quantity": "shift of the named atom's line from the free molecule's, in eV", "methods_and_checks": ["Plane-wave PAW DFT in VASP 6.6.1, as the difference of total energies with and without a core hole, corrected on a surface for the hole's periodic images. Each functional takes the same structure, which r²SCAN+rVV10 in our DFT code relaxed, mostly from a learned potential's proposal. Each element's binding energies are tied to one measured line, so the functionals' agreement on their size shows little, and it's their changes between members that test them. The runs have a frozen core, and on our test molecules r²SCAN's 2p shifts of Al, Si, P and S were on average 6 to 7% larger than all-electron PySCF's, by up to 0.6 eV, and some metals' were off by as large a share or more. A small shift whose initial- and final-state parts nearly cancel can be off by a larger one. A member with unlike atoms of an element gives the sort that its note names. Unless the quantity names an element, that atom can be of another element from one member to the next, as the one that binds comes first. Outside metals each face has its own zero, its vacuum level, so a change of binding energy between faces includes that of their potentials, and spectra wouldn't show it as it stands. Members can differ in their site and coverage, and their own records have the known errors."], "members": [{"member": "SiF4", "note": "2p3/2 of Si in SiF4, bonded to 4 F, and to W of the surface; counted from free SiF4's Si bonded to 4 F; its own record has a doubt; its sort is unchecked against measurements", "r²SCAN": -5.01, "RPBE": -4.97, "PBEsol": -4.82}, {"member": "HfF4", "note": "4f7/2 of Hf in HfF4, bonded to 4 F, and to W of the surface; counted from free HfF4's Hf bonded to 4 F; its sort is unchecked against measurements", "r²SCAN": -4.62, "RPBE": -4.54, "PBEsol": -4.42}], "agreement": {"margin": 0.1, "all methods": {"on_each_member's_sign": {"agree": 2, "disagree": 0}, "on_each_pair's_order": {"agree": 1, "disagree": 0}}, "RPBE against r²SCAN": {"on_each_member's_sign": {"agree": 2, "disagree": 0}, "on_each_pair's_order": {"agree": 1, "disagree": 0}, "mean_difference": 0.06, "mean_absolute_difference_as_percent_of_the_mean_size": 1.2, "mean_absolute_difference_in_changes_between_members_as_percent_of_their_mean_size": 10.3}, "PBEsol against r²SCAN": {"on_each_member's_sign": {"agree": 2, "disagree": 0}, "on_each_pair's_order": {"agree": 1, "disagree": 0}, "mean_difference": 0.195, "mean_absolute_difference_as_percent_of_the_mean_size": 4.0, "mean_absolute_difference_in_changes_between_members_as_percent_of_their_mean_size": 2.6}}}, {"quantity": "F 1s binding energy from the Fermi level, in eV", "methods_and_checks": ["Plane-wave PAW DFT in VASP 6.6.1, as the difference of total energies with and without a core hole, corrected on a surface for the hole's periodic images. Each functional takes the same structure, which r²SCAN+rVV10 in our DFT code relaxed, mostly from a learned potential's proposal. Each element's binding energies are tied to one measured line, so the functionals' agreement on their size shows little, and it's their changes between members that test them. The runs have a frozen core, and on our test molecules r²SCAN's 2p shifts of Al, Si, P and S were on average 6 to 7% larger than all-electron PySCF's, by up to 0.6 eV, and some metals' were off by as large a share or more. A small shift whose initial- and final-state parts nearly cancel can be off by a larger one. A member with unlike atoms of an element gives the sort that its note names. Unless the quantity names an element, that atom can be of another element from one member to the next, as the one that binds comes first. Outside metals each face has its own zero, its vacuum level, so a change of binding energy between faces includes that of their potentials, and spectra wouldn't show it as it stands. Members can differ in their site and coverage, and their own records have the known errors."], "members": [{"member": "SiF4", "note": "1s of F in SiF4, bonded to Si, and to W of the surface; the mean of 2 at 684.76 and 1 at 685.80 in r²SCAN; its own record has a doubt; its sort is unchecked against measurements", "r²SCAN": 685.11, "RPBE": 685.05, "PBEsol": 685.16}, {"member": "HfF4", "note": "1s of F in HfF4, bonded to Hf, and to W of the surface; its sort is unchecked against measurements", "r²SCAN": 684.83, "RPBE": 684.8, "PBEsol": 684.9}], "agreement": {"margin": 0.1, "all methods": {"on_each_member's_sign": {"agree": 2, "disagree": 0}, "on_each_pair's_order": {"agree": 1, "disagree": 0}}, "RPBE against r²SCAN": {"on_each_member's_sign": {"agree": 2, "disagree": 0}, "on_each_pair's_order": {"agree": 1, "disagree": 0}, "mean_difference": -0.045, "mean_absolute_difference_as_percent_of_the_mean_size": 0.0, "mean_absolute_difference_in_changes_between_members_as_percent_of_their_mean_size": 10.7}, "PBEsol against r²SCAN": {"on_each_member's_sign": {"agree": 2, "disagree": 0}, "on_each_pair's_order": {"agree": 1, "disagree": 0}, "mean_difference": 0.06, "mean_absolute_difference_as_percent_of_the_mean_size": 0.0, "mean_absolute_difference_in_changes_between_members_as_percent_of_their_mean_size": 7.1}}}, {"quantity": "shift from the substrate's own line, of a surface atom that the species has changed, in eV", "methods_and_checks": ["Plane-wave PAW DFT in VASP 6.6.1, as the difference of total energies with and without a core hole, corrected on a surface for the hole's periodic images. Each functional takes the same structure, which r²SCAN+rVV10 in our DFT code relaxed, mostly from a learned potential's proposal. Each element's binding energies are tied to one measured line, so the functionals' agreement on their size shows little, and it's their changes between members that test them. The runs have a frozen core, and on our test molecules r²SCAN's 2p shifts of Al, Si, P and S were on average 6 to 7% larger than all-electron PySCF's, by up to 0.6 eV, and some metals' were off by as large a share or more. A small shift whose initial- and final-state parts nearly cancel can be off by a larger one. A member with unlike atoms of an element gives the sort that its note names. Unless the quantity names an element, that atom can be of another element from one member to the next, as the one that binds comes first. Outside metals each face has its own zero, its vacuum level, so a change of binding energy between faces includes that of their potentials, and spectra wouldn't show it as it stands. Members can differ in their site and coverage, and their own records have the known errors."], "members": [{"member": "SiF4", "note": "4f7/2 of surface W bonded to 10 W, and to F of the species; its own record has a doubt; its sort is unchecked against measurements", "r²SCAN": 0.12, "RPBE": 0.12, "PBEsol": 0.12}, {"member": "HfF4", "note": "4f7/2 of surface W bonded to 10 W, and to F of the species; its sort is unchecked against measurements", "r²SCAN": 0.12, "RPBE": 0.11, "PBEsol": 0.12}], "agreement": {"margin": 0.1, "all methods": {"on_each_member's_sign": {"agree": 2, "disagree": 0}, "on_each_pair's_order": {"agree": 0, "disagree": 0, "too_close_to_tell": 1}}, "RPBE against r²SCAN": {"on_each_member's_sign": {"agree": 2, "disagree": 0}, "on_each_pair's_order": {"agree": 0, "disagree": 0, "too_close_to_tell": 1}, "mean_difference": -0.005, "mean_absolute_difference_as_percent_of_the_mean_size": 4.2, "mean_absolute_difference_in_changes_between_members_as_percent_of_their_mean_size": null}, "PBEsol against r²SCAN": {"on_each_member's_sign": {"agree": 2, "disagree": 0}, "on_each_pair's_order": {"agree": 0, "disagree": 0, "too_close_to_tell": 1}, "mean_difference": 0.0, "mean_absolute_difference_as_percent_of_the_mean_size": 0.0, "mean_absolute_difference_in_changes_between_members_as_percent_of_their_mean_size": null}}}]}